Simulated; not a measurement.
{"formula": "CaNi4B", "space_group": "P6/mmm", "property": "surface energy and work function", "of": {"face": "(0 0 0 1)", "terminations": ["3 Ni, with CaB2 at 1.39 Å beneath it as cut", "CaNi2, with 3 Ni at 2.00 Å beneath it as cut"]}, "method": {"name": "r²SCAN on a slab", "program": "dft", "known_error": "In our r²SCAN tests, work functions were 0.2 eV too low on average and up to 0.7 (37 faces of 16 crystals), and five elements' mean surface energies within 21% of measurement; compounds' are untested."}, "notes": ["The slab has no spin, so any moment that Ni would take up at the face is left out.", "The surface stress is rough: in our test on one face of a metal, it went from 0.8 to 1.9 N/m with the mesh and the thickness.", "The cut breaks 27.8 Ca–Ni (3.20 Å), 27.8 Ni–Ni (2.46 Å) and 4.6 Ca–Ca (3.39 Å) bonds per nm², for the two new faces together.", "The slab's two sides differ, so its energy and stress are their means, and any pair of numbers is in the order of the terminations.", "The slab is bare and stoichiometric. A learned potential (PET-OMat) chose its cut and starting positions, from which r²SCAN relaxed it, with its middle held. A reconstruction may have been missed, and no other thickness was tried."], "structure": {"cell": {"a": 4.995, "c": 6.776}, "sites": [["Ca", "1a", 0, 0, 0], ["Ca", "1b", 0, 0, 0.5], ["Ni", "2c", "1/3", "2/3", 0], ["Ni", "6i", 0.5, 0, 0.2946], ["B", "2d", "1/3", "2/3", 0.5]], "relaxed_in": "r²SCAN", "starting_structure": "a measured one from the Crystallography Open Database", "slab": {"atoms": 24, "thickness_A": 13.6, "surface_cell": {"a": 4.99, "b": 4.99, "gamma": 120.0}}}, "values": {"mean_surface_energy_J_per_m2": 1.91, "work_function_eV": [4.93, 3.79], "mean_tensile_surface_stress_averaged_over_directions_N_per_m": 0.9, "outer_atoms_move_out_from_slab_middle_A": [{"Ni": -0.04}, {"Ca": 0.17, "Ni": -0.08}]}, "ground_state": {"method": "r²SCAN", "program": "dft", "energy_above_hull_meV_per_atom": 0, "magnetic_order": "none"}, "run_times": {"this_property": ["The learned potential PET-OMat, first guess at the structure, which DFT may not use (12 atoms): 9 s on 4 vCPUs (AMD EPYC).", "The learned potential PET-OMat, screening and relaxations of candidate slabs, 3 runs (at most 112 atoms): from 86 s (1 face) to 4.1 min (12 faces) on 16 vCPUs (AMD EPYC), summing to 7.7 min.", "r²SCAN relaxation in a fixed cell, 4 runs (cell with vacuum): from 29 s (24 atoms, 64 k-points, 5 steps) to 2.0 min (72 atoms, 20 k-points, 4 steps) on 16 vCPUs (AMD EPYC), summing to 5.3 min.", "r²SCAN single point, 5 runs: from 62 s (12 atoms, 2,178 k-points) to 2.6 min (72 atoms, 42 k-points, cell with vacuum) on 16 vCPUs, summing to 7.9 min.", "r²SCAN single point, 3 runs: from 24 s (12 atoms, 1,210 k-points) to 96 s (12 atoms, 1,320 k-points) on 4 vCPUs (AMD EPYC), summing to 2.9 min.", "Together these used 5.8 vCPU-hours.", "These runs were for 4 cuts of its faces together."]}}